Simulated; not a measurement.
{"formula": "LaZn6", "space_group": "Pnma", "property": "relaxed structure and formation energy", "method": {"name": "r²SCAN", "program": "dft", "known_error": "On alloys and other crystals with few anions or none in our tests, it missed measured formation enthalpies by 0.05 eV per atom and volumes by 1.5% on average. Its competing phases and elements may have used any of our builds. Put on one zero, their energies agreed within 0.13 meV per atom in nine of ten, but about one magnetic run in fifty ended in another state."}, "notes": ["A learned potential took the relaxation's first steps, and DFT finished it. No distortion of lower symmetry was looked for, except any that an order of spins or orbitals brings, so the crystal may be unstable against one.", "The hull is built from a list of measured and predicted phases of these elements, in the same method. Most of those were relaxed by a learned potential and then loosely by DFT, which in a few left the potential's cell as it was.", "The states at the Fermi level are averaged over about 0.1 eV.", "A label such as Zn1 counts that element's sites, in the structure's order.", "The formation energy is relative to double hcp La and hcp Zn.", "Our list of phases has no other structure of this formula, so none was compared."], "structure": {"cell": {"a": 8.834, "b": 5.107, "c": 10.723}, "sites": [["La", "4c", 0.2364, 0.25, 0.058], ["Zn", "4c", 0.0749, 0.25, 0.5221], ["Zn", "4c", 0.1933, 0.25, 0.7475], ["Zn", "4c", 0.3672, 0.25, 0.3567], ["Zn", "4c", 0.4507, 0.25, 0.597], ["Zn", "8d", 0.0699, 0.0098, 0.31]], "relaxed_in": "r²SCAN", "before_relaxation": {"source": "a calculated one from the Alexandria database", "space_group": "Pnma", "cell": {"a": 8.948, "b": 5.174, "c": 10.815}, "sites": [["La", "4c", 0.2387, 0.25, 0.0589], ["Zn", "4c", 0.0764, 0.25, 0.5222], ["Zn", "4c", 0.1932, 0.25, 0.7487], ["Zn", "4c", 0.3661, 0.25, 0.3554], ["Zn", "4c", 0.4503, 0.25, 0.5941], ["Zn", "8d", 0.0698, 0.0104, 0.3093]]}}, "values": {"formation_energy_eV_per_atom": -0.268, "energy_above_hull_meV_per_atom": 63, "cohesive_energy_eV_per_atom": 2.09, "band_gap_eV": 0.0, "states_at_fermi_level_per_eV_per_atom": 0.38, "unenhanced_sommerfeld_coefficient_mJ_per_K2_per_mol_of_atoms": 0.88, "density_g_per_cm3": 7.29, "volume_Å3_per_atom": 17.28, "magnetic_order": "none", "dimensions_of_bonding": 3, "is_polar": false, "nearest_neighbours_Å": {"Zn–Zn": 2.45, "La–Zn": 3.02}, "neighbours": {"La": "19 Zn at 3.02 to 3.49 Å", "Zn1": "8 Zn at 2.58 to 3.13 Å and 3 La (2 at 3.07 and 1 at 3.11 Å)", "Zn2": "9 Zn at 2.57 to 2.86 Å and 3 La (2 at 3.32 and 1 at 3.35 Å) [distorted icosahedron]", "Zn3": "10 Zn at 2.68 to 3.13 Å and 4 La (1 at 3.39, 1 at 3.40 and 2 at 3.47 Å)", "Zn4": "7 Zn at 2.65 to 3.06 Å and 3 La (1 at 3.02 and 2 at 3.07 Å)", "Zn5": "9 Zn at 2.45 to 2.94 Å and 3 La (1 at 3.31, 1 at 3.43 and 1 at 3.49 Å) [icosahedron]"}, "lowest_mixture_of_other_formulas": [{"formula": "La3Zn22", "space_group": "I4_1/amd", "share_of_atoms": 0.714, "formation_energy_eV_per_atom": -0.314, "structure_is_from": "the Materials Project"}, {"formula": "LaZn4", "space_group": "Cmcm", "share_of_atoms": 0.286, "formation_energy_eV_per_atom": -0.372, "structure_is_from": "the Materials Project"}], "energy_above_that_mixture_meV_per_atom": 63}, "notes_on_the_results": {"notes": ["No lower state came from starting with parallel or opposed spins."]}, "run_times": {"relaxation_and_ground_state": ["The learned potential PET-MAD, first guess at the structure, which DFT may not use (28 atoms): 15 s on 4 vCPUs (AMD EPYC).", "r²SCAN single point (28 atoms, 24 k-points, spin-polarised): 46 s on 4 vCPUs (Intel Xeon).", "r²SCAN single point, 10 runs: from 16 s (28 atoms, 72 k-points, light settings) to 56 s (56 atoms, 36 k-points, spin-polarised, light settings) on 16 vCPUs (Intel Xeon), summing to 5.4 min.", "r²SCAN relaxation (28 atoms, 90 k-points, 6 steps): 25 s on 16 vCPUs (Intel Xeon).", "r²SCAN single point with band energies (28 atoms, 96 k-points, bands at 120 k-points): 58 s on 16 vCPUs (Intel Xeon).", "Together these used 1.9 vCPU-hours."]}}